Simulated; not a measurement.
{"formula": "YPt2Al2", "space_group": "P4/nmm", "property": "electric field gradients and quadrupole couplings", "method": {"name": "r²SCAN", "program": "dft", "known_error": "In our tests on 74 crystals, 83 quadrupole couplings of various elements lay typically 10% from the measured ones, and within 25% four times in five, though small ones can be far off."}, "notes": ["Spin–orbit coupling is left out, which can move the gradients at and beside Pt. In our tests it moved some heavy elements' by next to nothing, and Bi's in Bi₂Se₃ by over half."], "caution": "Some of these results are doubtful; see the notes after them.", "values": {"sites": null}, "structure": {"origin_choice": 2, "cell": {"a": 4.143, "c": 10.592}, "sites": [["Y", "2c", 0.25, 0.25, 0.2539], ["Pt", "2a", 0.75, 0.25, 0], ["Pt", "2c", 0.25, 0.25, 0.6374], ["Al", "2b", 0.75, 0.25, 0.5], ["Al", "2c", 0.25, 0.25, 0.8683]], "relaxed_in": "r²SCAN", "starting_structure": "a calculated one from the Alexandria database"}, "ground_state": {"method": "r²SCAN", "program": "dft", "energy_above_hull_meV_per_atom": 8, "magnetic_order": "none"}, "notes_on_the_results": {"notes": ["The gradients are for atoms at rest. Vzz is the tensor's principal value of largest size, in 10²¹ V/m², and η its asymmetry. A site's number counts its element's sites in the structure's order. None is given as a value, since a gradient at Pt didn't settle.", "The gradient at Pt1 didn't settle, since its Vzz of about +1.02 changes by 0.53 on a coarser mesh of k-points.", "The gradient at Pt2 didn't settle, since its Vzz of about −0.15 changes by 0.34 on a coarser mesh of k-points.", "Vzz at other sites: Y +5.03, Al1 −0.54, Al2 −1.61.", "At another element's site that isn't called unsure, a coarser mesh of k-points may change the gradient by up to a quarter, or by 0.04 × 10²¹ V/m² where it is small."]}, "run_times": {"this_property": ["r²SCAN single point with electric field gradients (10 atoms, 2,250 k-points, 800 eV cutoff): 37 s on 16 vCPUs (AMD EPYC).", "r²SCAN single point with electric field gradients (10 atoms, 968 k-points, 800 eV cutoff): 59 s on 4 vCPUs (AMD EPYC).", "Together these used 14 vCPU-minutes."]}}